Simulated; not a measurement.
{"formula": "CaBiCuSe3", "space_group": "P2_1/m", "property": "effective masses", "method": {"name": "r²SCAN+rVV10 without spin–orbit coupling or phonons, as the bare bands' conductivity masses, averaged over each edge's carriers at 300 K", "program": "The DFT code and BoltzTraP2 26.3.1"}, "notes": ["A carrier's mass is the harmonic mean over directions.", "The distance to the next band is the least at one k-point, among the states within 0.1 eV of the edge.", "Spin–orbit coupling on its heavy atoms can change the masses markedly.", "Values are capped at 50 mₑ. A heavier mass is only rough, and the interpolation's noise can make it far too light.", "Coordinates of k are in the reciprocal axes of the conventional cell.", "The remaining notes are on the crystal's structure and ground state.", "The ground state's two gaps alone don't show whether spin–orbit coupling has inverted the bands.", "r²SCAN+rVV10 puts Cu's and Ag's filled d levels too high, so such a compound's gap is typically 0.6 to 1.1 eV too narrow, and can close.", "With spin–orbit coupling a gap in r²SCAN+rVV10 is usually too narrow, unless the bands are inverted, so it needn't be nearer the real one than the gap without."], "caution": "Some of these results are doubtful; see the notes after them.", "values": {"electron_mass_mₑ": 0.38, "electron_masses_by_direction_mₑ": {"along b": 0.17, "along a": 0.52, "normal to the ab plane": 7.5}, "electron_density_of_states_mass_mₑ": 0.97, "effective_density_of_conduction_states_at_300_K_per_cm3": 2.4e+19, "conduction_bottom_at": "near k = (0.5, 0, −0.28)", "distance_to_the_next_conduction_band_eV": 0.2, "hole_mass_mₑ": 1.2, "hole_masses_by_direction_mₑ": {"along b": 0.4, "at 7° from [10−1]": "over 50", "at 5° from [101]": "over 50"}, "hole_density_of_states_mass_mₑ": 4.9, "effective_density_of_valence_states_at_300_K_per_cm3": 2.7e+20, "valence_top_at": "zone-boundary point k = (0, 0, 0.5)", "distance_to_the_next_valence_band_eV": 0.29}, "structure": {"cell": {"a": 8.472, "b": 4.018, "c": 8.852, "beta": 101.45}, "sites": [["Ca", "2e", 0.1722, 0.25, 0.2413], ["Bi", "2e", 0.6664, 0.25, 0.1666], ["Cu", "2e", 0.0737, 0.25, 0.5738], ["Se", "2e", 0.0946, 0.25, 0.8675], ["Se", "2e", 0.585, 0.25, 0.8296], ["Se", "2e", 0.7773, 0.25, 0.4981]], "relaxed_in": "r²SCAN+rVV10", "starting_structure": "a calculated one from the Alexandria database"}, "ground_state": {"method": "r²SCAN+rVV10", "program": "dft", "energy_above_hull_meV_per_atom": 60, "magnetic_order": "none"}, "notes_on_the_results": {"notes": ["Holes, whose edge lies at the zone-boundary point k = (0, 0, 0.5): 0.40 mₑ along b, 84 at 7° from [10−1] and 110 at 5° from [101], with a harmonic mean of 1.19. Their density-of-states mass, with all bands and valleys, is 4.93 mₑ. At the edge's own wavevector, the next band lies 0.44 eV lower. Among the states within 0.1 eV of the edge, that vertical distance falls to about 0.29 eV.", "HSE06 puts the conduction bottom at zone-boundary point k = (0.5, 0, −0.5), so the electrons' masses may differ from these.", "HSE06 puts the valence top at zone-boundary point k = (0.5, 0, −0.5), so the holes' masses may differ from these."], "on_the_method": {"known_error": "Spin–orbit coupling takes much of this crystal's gap, so these masses can be far off, which our tests don't cover."}}, "run_times": {"this_property": ["r²SCAN+rVV10 single point with band energies, 6 runs (12 atoms, 36 k-points): from 12 s (bands at 56 k-points) to 24 s (bands at 320 k-points) on 16 vCPUs (AMD EPYC), summing to 1.9 min.", "r²SCAN+rVV10 single point with band energies (12 atoms, 36 k-points, bands at 2 k-points): 11 s on 4 vCPUs (AMD EPYC).", "BoltzTraP2, band interpolation and Boltzmann transport (12 atoms, 4 bands, 755 irreducible k-points): 23 s on 4 vCPUs (Intel Xeon).", "Together these used 32 vCPU-minutes."]}}